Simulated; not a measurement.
{"formula": "LiSc2Mg5", "space_group": "I4/mmm", "property": "orbital make-up of the electronic states", "method": {"name": "r²SCAN, with Löwdin's projections of the states", "program": "our DFT code", "known_error": "In our tests on 61 crystals, our DFT code and VASP agreed within 0.05 eV on a centre and 1 point on a share nine times in ten, but another choice of orbitals often changes a share by 10 to 60% of itself, and typically moves a centre by 0.1 eV, or by 0.3 for an early metal's d and 0.7 for a metal's p."}, "notes": ["Our DFT code projects the states on free atoms' orbitals, made orthogonal by Löwdin's method, and our own script averages over energy, so counts and shares are approximate.", "A shell's centre is the mean energy of the middle 80% of its filled states, over all its element's atoms, and its marks are the means around their 10% and 90% points. Its count includes its share of the bonds, so a formally empty shell has one too.", "Energies are from the Fermi level, and states are counted down to −17 eV. A shell may have gaps between its marks, so its centre is a mean and needn't be a level. Weight in a distant band can pull a mark far out, and the centre too.", "Densities of states are of both spins, and are converged to about 5%, except beside narrow peaks and in dips. Those at the Fermi level are averaged over about 0.1 eV, so beside a steep edge they take in its tail.", "The d shell of Sc is wide enough to take in part of the neighbours' states, so its weight in the filled states and at the Fermi level can be too high."], "caution": "Some of these results are doubtful; see the notes after them.", "values": {"filled_shells": {"Sc 3d": {"electrons_per_atom": 2.1, "centre_eV": -0.99, "lower_mark_eV": -2.5, "upper_mark_eV": -0.2}}, "states_at_the_fermi_level_per_eV_per_atom": 0.68, "mean_states_per_eV_per_atom_in_ranges_from_the_fermi_level": {"−1.5 to 0 eV": 0.59, "−0.3 to 0 eV": 0.63, "0 to 0.3 eV": 0.96, "0 to 1.5 eV": 0.64}, "shares_at_the_fermi_level_percent": {"Sc 3d": 58, "the rest": 42}, "states_at_the_fermi_level_per_eV_per_atom_of_its_element": {"Sc 3d": 1.58}}, "structure": {"cell": {"a": 4.569, "c": 17.257}, "sites": [["Li", "2a", 0, 0, 0], ["Sc", "4e", 0, 0, 0.2521], ["Mg", "2b", 0, 0, 0.5], ["Mg", "8g", 0, 0.5, 0.1199]], "relaxed_in": "r²SCAN", "starting_structure": "a calculated one from the Alexandria database"}, "ground_state": {"method": "r²SCAN", "program": "our DFT code", "energy_above_hull_meV_per_atom": 19, "magnetic_order": "none", "kind_of_order_is_decided_in_this_method": false}, "notes_on_the_results": {"notes": ["Within 1.5 eV of the Fermi level the density of states, per eV and atom and averaged over about 0.1 eV, is highest (1.08) at +0.20 eV. It stays above half of that from −1.03 to +0.58 eV. Within 1.5 eV of the Fermi level it is lowest (0.37) at −1.45 eV.", "The rest of the states lies in shells that aren't named, such as most elements' outer s, or in no orbital, as between the atoms. At the Fermi level it is so large that the named shells are a poor description. Most metals' empty p shells aren't projected on, so their neighbours' counts and shares take in part of that weight.", "The remaining notes are on the crystal's structure and ground state.", "The magnetic order is undecided, since the lowest states are too close to rank with confidence."]}, "run_times": {"this_property": ["Our DFT code, r²SCAN single point with density of states (8 atoms, 8×8×8 k-mesh, 15×15×15 k-mesh for the density of states): 8 s on 16 vCPUs (AMD EPYC)."]}}